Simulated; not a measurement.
{"formula": "Ce3TiSb5", "space_group": "P6_3/mcm", "property": "surface energy and work function", "of": {"face": "(1 0 -1 1)", "terminations": ["CeSb, with Sb at 0.41 Å beneath it as cut", "Sb, with Ce at 0.16 Å beneath it as cut"]}, "method": {"name": "r²SCAN+rVV10 on a slab", "program": "dft", "known_error": "In our r²SCAN tests on four faces of Fe and Ni, work functions were 0.25 to 1.0 eV too low, and Fe's mean surface energy matched measurement; other magnets' are untested."}, "notes": ["The slab was started in the crystal's magnetic order, and no other was tried at the face.", "Its f electrons can settle in other orbitals than the crystal's, which isn't checked directly. In our tests that moved a metal's surface energy by about 0.1 J/m², and made an oxide's far too high.", "The surface stress is rough: in our test on one face of a metal, it went from 0.8 to 1.9 N/m with the mesh and the thickness.", "The moments are sizes, for each element's outermost atoms, however deep those lie. Each is within a sphere whose radius is about 0.4 of its atom's shortest bond, so a change in that bond at the face changes the value by that alone.", "The slab's two sides differ, so its energy and stress are their means, and any pair of numbers is in the order of the terminations.", "The slab is bare and stoichiometric. A learned potential (PET-OMat) chose its cut and starting positions, from which r²SCAN+rVV10 relaxed it, with its middle held. A reconstruction may have been missed, and no other thickness was tried.", "The values leave out spin–orbit coupling.", "The remaining notes are on the crystal's structure and ground state.", "r²SCAN leaves the 4f electron of trivalent Ce at the Fermi level, which can make an insulator a metal. A partly filled 4f shell has several states in r²SCAN, and a calculation can end in one that is up to 0.1 eV per atom above the lowest.", "r²SCAN+rVV10 can give a metal moments that are too large, or that the real one lacks, and can choose the wrong order."], "caution": "Some of these results are doubtful; see the notes after them.", "structure": {"cell": {"a": 9.429, "c": 6.217}, "sites": [["Ce", "6g", 0.3833, 0, 0.25], ["Ti", "2b", 0, 0, 0], ["Sb", "4d", "1/3", "2/3", 0], ["Sb", "6g", 0.7479, 0, 0.25]], "relaxed_in": "r²SCAN+rVV10", "starting_structure": "a measured one from the Crystallography Open Database", "slab": {"atoms": 54, "thickness_A": 14.8, "surface_cell": {"a": 9.43, "b": 11.29, "gamma": 65.3}}}, "values": {"mean_surface_energy_J_per_m2": 1.07, "work_function_eV": [3.77, 4.15], "mean_tensile_surface_stress_averaged_over_directions_N_per_m": 0.6, "outer_atoms_move_out_from_slab_middle_A": [{"Sb": -0.02, "Ce": -0.23}, {"Sb": 0.01}], "moment_within_spheres_of_topmost_atoms_μB": [{"Ce": 1.06}, {"Ce": 0.94}], "their_moment_within_spheres_in_the_crystal_μB": [{"Ce": 0.96}, {"Ce": 0.96}]}, "ground_state": {"method": "r²SCAN+rVV10", "program": "dft", "energy_above_hull_meV_per_atom": 0, "magnetic_order": "ferromagnetic", "kind_of_order_is_decided_in_this_method": false}, "notes_on_the_results": {"notes": ["Those differ slightly, which adds to the error of any difference between the runs, and can by itself fail a check.", "The cut breaks 18.6 Ce–Sb (3.18 to 3.44 Å), 3.1 Ce–Ce (3.81 Å), 3.1 Ti–Sb (2.84 Å), 2.1 Sb–Sb (3.11 Å) and 1.0 Ti–Ti (3.11 Å) bonds per nm², for the two new faces together.", "Another cut of this face gives 1.05 J/m², as the mean of its two sides.", "The remaining notes are on the crystal's structure and ground state.", "The magnetic order is undecided, since the lowest states are too close to rank with confidence."]}, "run_times": {"this_property": ["The learned potential PET-OMat, first guess at the structure, which DFT may not use (18 atoms): 6 s on 4 vCPUs (AMD EPYC).", "The learned potential PET-OMat, screening and relaxations of candidate slabs, 3 runs (at most 96 atoms): from 22 s (1 face) to 90 s (11 faces) on 16 vCPUs (Intel Xeon), summing to 2.7 min.", "r²SCAN+rVV10 relaxation in a fixed cell (36 atoms, 24 k-points, spin-polarised, cell with vacuum, 4 steps): 29 min on 16 vCPUs (Intel Xeon).", "r²SCAN+rVV10 relaxation in a fixed cell (36 atoms, 16 k-points, spin-polarised, cell with vacuum, 6 steps): 2.7 h on 32 vCPUs (Intel Xeon).", "r²SCAN+rVV10 single point, 3 runs (spin-polarised): from 4.8 min (18 atoms, 396 k-points) to 38 min (36 atoms, 54 k-points, cell with vacuum) on 16 vCPUs (Intel Xeon), summing to 56 min.", "r²SCAN+rVV10 single point (36 atoms, 36 k-points, spin-polarised, cell with vacuum): 75 min on 32 vCPUs (Intel Xeon).", "r²SCAN+rVV10 relaxation in a fixed cell, with its SCF unconverged (36 atoms, 16 k-points, spin-polarised, cell with vacuum): 24 min on 16 vCPUs (Intel Xeon).", "r²SCAN+rVV10 relaxation in a fixed cell, with its SCF unconverged, 2 runs (72 atoms, 12 k-points, spin-polarised, cell with vacuum): 68 min to 1.8 h each on 32 vCPUs (Intel Xeon).", "r²SCAN+rVV10 single point, with its SCF unconverged (36 atoms, 36 k-points, spin-polarised, cell with vacuum): 71 min on 16 vCPUs (Intel Xeon).", "r²SCAN+rVV10 relaxation in a fixed cell, out of memory (72 atoms, 12 k-points, spin-polarised, cell with vacuum): 4 s on 32 vCPUs (Intel Xeon).", "r²SCAN+rVV10 relaxation in a fixed cell, 2 runs (54 atoms, 16 k-points, spin-polarised, cell with vacuum): 34 min (7 steps) and 1.8 h (15 steps) on 16 vCPUs (Intel Xeon).", "r²SCAN+rVV10 single point, 3 runs (spin-polarised): from 6.0 min (18 atoms, 420 k-points) to 38 min (54 atoms, 30 k-points, cell with vacuum) on 16 vCPUs (Intel Xeon), summing to 82 min.", "Together these used 329 vCPU-hours.", "These runs were for 5 cuts of its faces together."]}}